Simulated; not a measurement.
{"formula": "HoAu3", "space_group": "Pmmn", "property": "relaxed structure and ground state", "method": {"name": "r²SCANh", "program": "our DFT code", "in_general": "The crystal is relaxed with density functional theory in our DFT code, a plane-wave PAW code, using r²SCANh, a hybrid of r²SCAN with a tenth of exact exchange, with spin. DFT starts from a learned potential's guess (PET-MAD or PET-OMat) where that lies near the starting structure, and from the starting structure too where the guess goes far. A few collinear magnetic orders are tried wherever a moment survives, and the relaxation keeps the starting symmetry unless such an order lowers it. All this is at 0 K, for perfectly ordered crystals, without zero-point energy, spin–orbit coupling, a Hubbard U or long-range dispersion forces. Here r²SCAN relaxes each crystal first and searches its magnetic orders. r²SCANh then relaxes it again on a coarser k-mesh, and its energy is corrected to the usual mesh by the change that r²SCAN shows between the two. That leaves an error of about 2 meV per atom in an insulator, and up to 20 in a metal. Where both functionals give a crystal no moments and a gap of over 0.15 eV, and r²SCAN shows that the coarser mesh displaces its structure, that is corrected in the same way.", "caveats": ["Holding 4f in the core can leave false steps in formation energy against La and Lu, which keep it in the valence. We haven't measured them in r²SCANh. A frozen 4f shell overstates the lanthanides' contraction. In our r²SCAN tests against measured cells, insulators' volumes were typically 2% too large with Pr or Nd and 1 to 2% too small with Dy to Tm, against 0.5% too large with Y, La or Lu.", "Our PAW files hold the 4f electrons of Ho in the core, as those of a trivalent ion, so its 4f moments and levels are left out unless a method treats that shell by name."]}, "notes": ["Ho is calculated as trivalent, with its 4f electrons held in the core, so their moment and levels are left out. Its PAW file is pslibrary's, regenerated by Quantum ESPRESSO 7.5's atomic code with an added f projector that was set by agreement with VASP.", "Holding 4f in the core can leave false steps in formation energy against La and Lu, which keep it in the valence. We haven't measured them in r²SCANh. A frozen 4f shell overstates the lanthanides' contraction. In our r²SCAN tests against measured cells, insulators' volumes were typically 2% too large with Pr or Nd and 1 to 2% too small with Dy to Tm, against 0.5% too large with Y, La or Lu.", "r²SCANh began from r²SCAN's result, and ran on a coarser k-mesh. Its energy is corrected to the usual mesh by the change that r²SCAN shows between the two, which in a metal leaves it uncertain by 5 to 20 meV per atom."], "structure": {"origin_choice": 2, "cell": {"a": 4.978, "b": 6.175, "c": 5.058}, "sites": [["Ho", "2a", 0.25, 0.25, 0.1556], ["Au", "2b", 0.25, 0.75, 0.1659], ["Au", "4e", 0.25, -0.0072, 0.6597]], "relaxed_in": "r²SCANh", "starting_structure": "a measured one from the Crystallography Open Database", "before_relaxation": {"space_group": "Pmmn", "origin_choice": 2, "cell": {"a": 4.966, "b": 6.06, "c": 5.086}, "sites": [["Ho", "2a", 0.25, 0.25, 0.155], ["Au", "2b", 0.25, 0.75, 0.155], ["Au", "4e", 0.25, 0, 0.655]]}}, "values": {"volume_Å3_per_atom": 19.44, "density_g_per_cm3": 16.14, "formation_energy_eV_per_atom": -0.782, "band_gap_eV": 0.0, "magnetic_order_without_4f_moments": "none"}, "measured": ["Measured at an unlisted temperature: a = 4.966 Å, b = 6.060 Å and c = 5.086 Å (McMasters et al., Journal of the Less Common Metals, 1971; COD 1510499). The relaxed volume is 1.6% larger. In the measured cell, the relaxed fractional coordinates put every atom within 0.06 Å of its measured place."], "notes_on_the_results": {"notes": ["Relaxed HoAu₃: space group Pmmn, 8 atoms in the primitive cell, 19.44 Å³ per atom, 16.14 g/cm³", "Neighbours: Ho has 12 Au at 2.97 to 3.09 Å [anticuboctahedron]. Au1 has 8 Au (2 at 2.91, 2 at 2.97 and 4 at 3.08 Å) and 4 Ho (2 at 2.97 and 2 at 3.09 Å) [anticuboctahedron]. Au2 has 8 Au at 2.91 to 3.18 Å and 4 Ho (1 at 2.97, 1 at 3.00 and 2 at 3.05 Å) [anticuboctahedron].", "Formation energy: −0.782 eV per atom, from hcp Ho (space group P6_3/mmc, with weak ferromagnetic 5d moments in r²SCANh) and fcc Au (space group Fm-3m).", "Magnetism: no moments. Ho's 4f moment is left out, since its 4f electrons are held in the core. No lower state with moments came from a search in r²SCAN.", "r²SCAN had relaxed the crystal to 19.49 Å³ per atom.", "Band gap (r²SCANh): none, so it is a metal."]}, "run_times": {"this_calculation": ["Our DFT code, r²SCAN single point, 7 runs (8 atoms): from 7 s (72 k-points, spin-polarised) to 21 s (588 k-points) on 4 vCPUs (AMD EPYC), summing to 85 s.", "Our DFT code, r²SCAN relaxation, 2 runs (8 atoms): 7 s (240 k-points, 5 steps) and 13 s (588 k-points, 6 steps) on 16 vCPUs (AMD EPYC).", "Our DFT code, r²SCANh relaxation (8 atoms, 72 k-points, 4 steps): 2.3 min on 16 vCPUs (AMD EPYC).", "Together these used 48 vCPU-minutes."]}}